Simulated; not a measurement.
{"property": "binding energies and charge levels of a defect pair", "host": "silicon", "formula": "Si", "space_group": "Fd-3m", "defect": "Bi on a site of Si next to Se on a site of Si", "symbol": "Bi_Si–Se_Si", "method": "The defects' values and the gaps are calculated by DFT, and not measured. The main ones are the hybrid HSE06's, with r²SCAN's beside them where those were obtained. The program is the DFT code, a plane-wave PAW code, at 420 eV, with one mean-value k-point in each supercell. In every functional the cell is held at r²SCAN's lattice, and the host's sites and the distances between them are r²SCAN's. At each charge r²SCAN relaxed many starts in the small cell (sites, bonds made or broken, spins and random moves), and the best of those in the main cell. HSE06 then relaxed the best few at the charges that might be stable, with further starts where a carrier might settle on one atom. In the main cell the lowest states' energies add r²SCAN's change from that k-point to a 2×2×2 mesh. Charged cells have Kumagai and Oba's correction (Phys. Rev. B 89, 195205), by our own code, with the static permittivity. Band edges are the perfect crystal's in the same functional, a hybrid's from a coarse mesh plus r²SCAN's change to a fine one, and they aren't shifted to the measured gap. As a check of the size, r²SCAN's lowest structures were relaxed again in the large cell. There is no spin–orbit coupling, dispersion term or vibrational energy. Each run's spin is collinear and fixed. Open shells with no net spin were tried only on dangling bonds in a covalent crystal, or where some moments had turned over by themselves. Holes on separate anions were mostly tried only with parallel spins, so their net spin is undecided.", "known_error": "Against 60 measured levels of pairs, most of them in Si and none a deep one in an oxide, this method's HSE06 missed by 0.09 eV on average and by at most 0.42, so close levels or spins may be in the wrong order, and 14 of the 60 came out metastable or at or beyond a band's edge. Against 18 measured binding energies HSE06 missed by 0.21 eV on average and by at most 0.74, nearly always binding too strongly. Other functionals' values weren't checked against measurements. Levels in wide-gap oxides and nitrides are probably less sure, since they move with the share of exact exchange. The large cell moved about 95% of r²SCAN's levels and bindings by 0.09 eV or less, though it tends to move a layered host's further. Searching 61 defects again, with three times the random moves, found a lower state in HSE06 for 5 of them, by 0.2 to 0.5 eV, and at 7 of 183 stable charges.", "definitions": "The two parts are nearest neighbours of their kinds of site, and an interstitial lies beside its partner or on an atom beside it. A binding energy is the separate parts' energy less the pair's, so it's positive where they attract. At a fixed charge the parts share it in the cheapest way that their counted states allow, which may leave a hole (h⁺) or an electron (e⁻) to the crystal. At a given Fermi level each has its own stable charge, and electrons come and go at that level. A neutral defect is the lowest of its neutral state and its charged ones with their carriers given to the crystal, at the band's edge or self-trapped. Each charge has the lowest sites, shape and spin that were found for it, so a level may join states on unlike sites. Levels are thermodynamic. Stable charges, structures and unlabelled values are HSE06's. A level at or just beyond an edge is of a localised state, and may lie inside the real gap, above all where HSE06's is too narrow. Another functional's values are for the same charges, from its own valence band, and may lie outside its own gap. They're left out where no such state was obtained in it, or its lowest isn't counted. A state isn't counted if a carrier has over 30% of its weight spread on the far half of the atoms, so shallow, hydrogen-like levels are missing, and such a donor or acceptor shows as charged across the gap. Nor is one in which the host breaks down at an extreme charge, by joining its anions with more holes than the parts bring or by further atoms leaving their sites, though most that have a milder charge's shape do count, as do most pairs with v_O at +2. Such states weren't searched in full. A state's energy is its cell's less the perfect cell's, with its electrons exchanged at the valence band's top and no reservoir for its atoms. Its nearest atoms are in Å from its middle. An atom's moment is the spin in its share of the cell, which can be a neighbour's dangling bond's. A small v is a vacancy.", "notes_with_values_in_HSE06_unless_they_name_another_method": [], "band_gap_eV": {"HSE06": 1.14, "r2SCAN": 0.77}, "binding_energies": {"at_fixed_charge": [{"reaction": "Bi_Si(+1) + Se_Si(0) → Bi_Si–Se_Si(+1)", "binding_eV": {"HSE06": 0.96, "r2SCAN": 0.78, "r2SCAN_in_the_large_cell": 0.78}}, {"reaction": "Bi_Si(0) + Se_Si(0) → Bi_Si–Se_Si(0)", "binding_eV": {"HSE06": 1.05}}], "by_fermi_level_in_HSE06": [{"fermi_level": "the valence band's top", "reaction": "Bi_Si(+1) + Se_Si(+2) + 2 e⁻ → Bi_Si–Se_Si(+1)", "binding_eV": {"HSE06": -0.48}}, {"fermi_level": "mid-gap", "reaction": "Bi_Si(+1) + Se_Si(+1) + e⁻ → Bi_Si–Se_Si(+1)", "binding_eV": {"HSE06": 0.63}}, {"fermi_level": "the conduction band's bottom", "reaction": "Bi_Si(0) + Se_Si(0) → Bi_Si–Se_Si(0)", "binding_eV": {"HSE06": 1.05}}], "between_neutral_defects_in_HSE06": {"binding_eV": {"HSE06": 1.05}, "with_their_carriers_in_the_crystal": []}}, "stable_charges_in_HSE06": [1, 0], "charge_transition_levels": [{"transition": "(+1/0)", "above_valence_band_eV": {"HSE06": 1.01, "r2SCAN": 0.66, "r2SCAN_in_the_large_cell": 0.65}, "below_conduction_band_in_HSE06_eV": 0.13}], "parts_alone": {"Bi_Si": {"stable_charges_in_HSE06": [1, 0], "charge_transition_levels": [{"transition": "(+1/0)", "above_valence_band_eV": {"HSE06": 1.1}, "below_conduction_band_in_HSE06_eV": 0.04}]}, "Se_Si": {"stable_charges_in_HSE06": [2, 1, 0], "charge_transition_levels": [{"transition": "(+2/+1)", "above_valence_band_eV": {"HSE06": 0.54, "r2SCAN": 0.22, "r2SCAN_in_the_large_cell": 0.22}, "below_conduction_band_in_HSE06_eV": 0.61}, {"transition": "(+1/0)", "above_valence_band_eV": {"HSE06": 0.9, "r2SCAN": 0.58, "r2SCAN_in_the_large_cell": 0.57}, "below_conduction_band_in_HSE06_eV": 0.24}]}}, "states": [{"method": "HSE06, with r²SCAN's change to the finer mesh in its energy", "charge": 3, "stable_for_fermi_levels_eV": null, "net_spin_μB": 0, "structure": "One Se lies on a 4-fold site of Si, with 3 Si at 2.48 to 2.49 Å and 1 Bi at 2.80 Å. One Bi lies on a 4-fold site of Si, with 3 Si at 2.62 Å and 1 Se at 2.80 Å. Those two atoms are 2.80 Å apart.", "energy_eV": {"HSE06": -16596.464}, "of_which_Kumagai_Oba_correction_eV": 1.187}, {"method": "HSE06, with r²SCAN's change to the finer mesh in its energy", "charge": 2, "stable_for_fermi_levels_eV": null, "net_spin_μB": 1, "structure": "One Se lies 0.42 Å from a 4-fold site of Si, with 3 Si at 2.43 Å and 1 Bi at 2.96 Å. One Bi lies on a 4-fold site of Si, with 3 Si at 2.60 to 2.61 Å and 1 Se at 2.96 Å. Those two atoms are 2.96 Å apart. Its largest moments, in μB, are 0.35 on Bi and 0.15 on Se.", "energy_eV": {"HSE06": -16596.591}, "of_which_Kumagai_Oba_correction_eV": 0.59}, {"method": "HSE06, with r²SCAN's change to the finer mesh in its energy", "charge": 1, "stable_for_fermi_levels_eV": [0.0, 1.01], "net_spin_μB": 0, "structure": "One Se lies between the sites, with 3 Si at 2.40 to 2.41 Å. One Bi lies on a 4-fold site of Si, with 3 Si at 2.62 to 2.63 Å and 1 Se at 3.23 Å. A 4-fold site of Si is empty, 1.13 Å from the Se and 2.10 Å from the Bi. Those two atoms are 3.23 Å apart.", "energy_eV": {"HSE06": -16596.709}, "of_which_Kumagai_Oba_correction_eV": 0.191, "nearest_atoms": ["Se -0.84 0.84 0.84", "Bi 1.02 -1.03 -1.02", "Si -1.69 1.69 -1.24", "Si 1.24 1.69 1.69", "Si -1.69 -1.24 1.69", "Si 2.66 -2.65 0.23", "Si -0.23 -2.65 -2.66", "Si 2.65 0.23 -2.65", "Si -3.00 3.00 0.20", "Si -0.20 3.00 3.00", "Si -3.00 0.20 3.00"]}, {"method": "HSE06, with r²SCAN's change to the finer mesh in its energy", "charge": 0, "stable_for_fermi_levels_eV": [1.01, 1.14], "net_spin_μB": 1, "structure": "One Se lies between the sites, with 3 Si at 2.42 to 2.44 Å and 1 Bi at 3.15 Å. One Bi lies on a 4-fold site of Si, with 3 Si at 2.62 to 2.63 Å and 1 Se at 3.15 Å. A 4-fold site of Si is empty, 1.04 Å from the Se and 2.11 Å from the Bi. Those two atoms are 3.15 Å apart. Its largest moments, in μB, are 0.13 on Si and 0.13 on Si.", "energy_eV": {"HSE06": -16595.697}, "of_which_Kumagai_Oba_correction_eV": 0, "nearest_atoms": ["Se 0.80 -0.82 -0.80", "Bi -1.01 1.02 1.01", "Si 1.71 1.23 -1.72", "Si -1.26 -1.71 -1.74", "Si 1.74 -1.72 1.26", "Si 0.26 2.64 2.64", "Si -2.64 2.64 -0.26", "Si -2.63 -0.26 2.63", "Si 0.21 -3.00 -3.01", "Si 3.01 -3.00 -0.21", "Si 3.01 -0.22 -3.01"]}, {"method": "HSE06, with r²SCAN's change to the finer mesh in its energy", "charge": -1, "stable_for_fermi_levels_eV": null, "net_spin_μB": 0, "structure": "One Se lies between the sites, with 3 Si at 2.43 to 2.46 Å and 1 Bi at 3.12 Å. One Bi lies on a 4-fold site of Si, with 3 Si at 2.62 to 2.63 Å and 1 Se at 3.12 Å. A 4-fold site of Si is empty, 1.02 Å from the Se and 2.11 Å from the Bi. Those two atoms are 3.12 Å apart.", "energy_eV": {"HSE06": -16594.424}, "of_which_Kumagai_Oba_correction_eV": -0.014}], "search": {"charges_tried": [-3, -2, -1, 0, 1, 2, 3, 4, 5], "r2SCAN_relaxations_in_the_small_cell": 361, "r2SCAN_relaxations_in_the_main_cell": 29, "HSE06_relaxations": 9}, "host_crystal": {"lattice": "relaxed in r²SCAN", "primitive_cell_Å": ["0.0000 2.7221 -2.7221", "-2.7221 -2.7221 0.0000", "0.0000 2.7221 2.7221"], "atoms_Å": ["Si -2.0415 0.6805 -2.0416", "Si -0.6805 2.0416 2.0416"], "static_permittivity_in_r2SCAN_xx_yy_zz": [11.7, 11.7, 11.7], "supercells": {"small": {"atoms": 64, "nearest_image_Å": 10.9}, "main": {"atoms": 216, "nearest_image_Å": 16.3, "matrix": [[-3, -6, -3], [-3, 0, 3], [-3, 0, -3]], "k_point": [0.23, -0.23, -0.25]}, "large": {"atoms": 512, "nearest_image_Å": 21.8}}}, "run_times": ["search of many r²SCAN relaxations, four at a time, in the small cell, 13 runs (64 atoms): 347 to 1,279 s each on 16 vCPUs (AMD EPYC, Intel Xeon).", "r²SCAN relaxation, in the main cell, 33 runs: 70 to 613 s each on 8 vCPUs (AMD EPYC, Intel Xeon).", "HSE06 band edges, in the primitive cell (2 atoms): 7 s on 32 vCPUs (AMD EPYC).", "r²SCAN band edges, in the primitive cell, 2 runs (2 atoms): 6 to 14 s each on 32 vCPUs (AMD EPYC).", "HSE06 relaxation, in the main cell, 10 runs: 7 to 19 s each on one H100.", "r²SCAN single point, in the main cell on 2×2×2 k-points, 15 runs: 87 to 308 s each on 16 vCPUs (AMD EPYC).", "r²SCAN single point, in the main cell, 5 runs: 74 to 151 s each on 8 vCPUs (AMD EPYC).", "r²SCAN relaxation, in the large cell: 113 s on 32 vCPUs (AMD EPYC).", "r²SCAN relaxation, in the large cell, 5 runs: 10 to 17 s each on one H100."]}